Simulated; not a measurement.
{"formula": "ScRuZn", "space_group": "I4mm", "property": "Mössbauer parameters", "of": {"nucleus": "99Ru"}, "method": {"name": "r²SCAN", "program": "dft", "known_error": "In our tests its isomer shifts missed 11 measured ones by 0.06 mm/s on average, of a range of 1.9."}, "notes": ["The parameters are for atoms at rest. Velocities are for the γ ray of 89.4 keV. The coupling is eQVzz, for the excited level's tabulated quadrupole moment Q of +231 mb (Stone, IAEA, INDC(NDS)-0833, 2021).", "The isomer shift is against Ru metal, from the density at the nucleus by a straight line that is fitted to the measured shifts of 11 sites. Four of those are complex ions, which we calculated in salts of our own choice. We haven't compared this nucleus's calculated couplings with measured ones."], "structure": {"cell": {"a": 3.277, "c": 8.855}, "sites": [["Sc", "2a", 0, 0, 0], ["Ru", "2a", 0, 0, 0.3343], ["Zn", "2a", 0, 0, 0.6905]], "relaxed_in": "r²SCAN", "starting_structure": "a calculated one from the Alexandria database"}, "values": {"sites": {"Ru": {"isomer_shift_mm_per_s": -0.34, "quadrupole_coupling_mm_per_s": 0.18, "Vzz_1e21_V_per_m2": 2.38, "asymmetry": 0, "Vzz_axis": "along c (towards a neighbouring Sc)"}}}, "ground_state": {"method": "r²SCAN", "program": "dft", "energy_above_hull_meV_per_atom": 65, "magnetic_order": "none"}, "notes_on_the_results": {"notes": ["By Löwdin's projections, Ru's d orbitals hold 7.74 electrons, and dxy + dx²−y² − (dxz + dyz)/2 − dz² is −0.15, with z along the axis of Vzz. These counts move charge from anions to cations, so they compare only between sites with like neighbours, and to about 0.03 electron. A positive imbalance makes Vzz more positive, but uneven p orbitals, which aren't counted, often outweigh it."]}, "run_times": {"this_property": ["r²SCAN single point with electric field gradients (3 atoms, 21,952 k-points): 35 s on 16 vCPUs (Intel Xeon).", "r²SCAN single point with electric field gradients (3 atoms, 9,000 k-points): 50 s on 4 vCPUs (Intel Xeon).", "r²SCAN single point (3 atoms, 4,608 k-points): 34 s on 4 vCPUs (Intel Xeon).", "Together these used 15 vCPU-minutes."]}}